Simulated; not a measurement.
{"formula": "Ba3PtS2", "space_group": "Immm", "property": "surface energy and band edges", "of": {"face": "(0 1 0)", "termination": "Ba3PtS2, with Ba3PtS2 at 3.19 Å beneath it as cut"}, "method": {"name": "r²SCAN+rVV10 on a slab, with HSE06 for the band edges that are marked so", "program": "dft", "known_error": "In our tests on ten faces, ionisation energies were on average 0.4 eV off in HSE06 and 0.8 in r²SCAN, and up to 1.1 and 1.7 too low (MgO), and seven faces' affinities 0.3 and 0.4 eV off on average, and up to 0.9 and 1.2; the surface energy is untested."}, "notes": ["The cut breaks 6.6 Ba–S (3.19 Å) and 3.3 Ba–Pt (3.19 Å) bonds per nm², for the two new faces together.", "The slab is bare and stoichiometric. A learned potential (PET-OMat) chose its cut and starting positions, from which r²SCAN+rVV10 relaxed it, with its middle held. A reconstruction may have been missed.", "The remaining notes are on the crystal's structure and ground state.", "The gap in r²SCAN+rVV10 is typically 20 to 30% too narrow, by our tests.", "With spin–orbit coupling a gap in r²SCAN+rVV10 is usually too narrow, so it needn't be nearer the real one than the gap without."], "structure": {"cell": {"a": 4.498, "b": 6.372, "c": 13.556}, "sites": [["Ba", "2a", 0, 0, 0], ["Ba", "4i", 0, 0, 0.3329], ["Pt", "2d", 0.5, 0, 0.5], ["S", "4j", 0.5, 0, 0.1674]], "relaxed_in": "r²SCAN+rVV10", "starting_structure": "a calculated one from the Alexandria database", "slab": {"atoms": 42, "thickness_A": 22.3, "surface_cell": {"a": 4.5, "b": 13.56, "gamma": 90.0}}}, "values": {"surface_energy_J_per_m2": 0.48, "ionisation_energy_eV": 4.44, "electron_affinity_eV": 2.13, "ionisation_energy_hse06_eV": 4.48, "electron_affinity_hse06_eV": 1.93, "gap_at_face_eV": 2.31, "tensile_surface_stress_averaged_over_directions_N_per_m": 0.7, "outer_atoms_move_out_from_slab_middle_A": {"S": -0.04, "Ba": -0.07, "Pt": -0.07}}, "ground_state": {"method": "r²SCAN+rVV10", "program": "dft", "energy_above_hull_meV_per_atom": 61, "magnetic_order": "none"}, "notes_on_the_results": {"notes": ["The values leave out spin–orbit coupling, which takes the crystal's gap from 2.31 to 2.06 eV, and can move both band edges."]}, "run_times": {"this_property": ["The learned potential PET-OMat, first guess at the structure, which DFT may not use (6 atoms): 12 s on 4 vCPUs (AMD EPYC).", "The learned potential PET-OMat, screening and relaxations of candidate slabs, 3 runs (at most 128 atoms): from 26 s (1 face) to 2.8 min (14 faces) on 16 vCPUs, summing to 3.8 min.", "r²SCAN+rVV10 relaxation in a fixed cell, 6 runs (cell with vacuum): from 19 s (30 atoms, 8 k-points, 5 steps) to 40 s (36 atoms, 6 k-points, 4 steps) on 16 vCPUs (Intel Xeon), summing to 2.9 min.", "r²SCAN+rVV10 single point, 6 runs (cell with vacuum): from 18 s (30 atoms, 8 k-points) to 37 s (42 atoms, 8 k-points) on 16 vCPUs (Intel Xeon), summing to 2.4 min.", "r²SCAN+rVV10 single point, 6 runs: from 17 s (6 atoms, 80 k-points) to 37 s (30 atoms, 4 k-points, cell with vacuum) on 4 vCPUs (Intel Xeon), summing to 2.6 min.", "r²SCAN+rVV10 single point with band energies, 3 runs (cell with vacuum): from 62 s (36 atoms, 12 k-points, bands at 16 k-points) to 83 s (42 atoms, 10 k-points, bands at 21 k-points) on 16 vCPUs (Intel Xeon), summing to 3.5 min.", "r²SCAN+rVV10 single point with band energies (6 atoms, 48 k-points, bands at 1 k-point): 8 s on 4 vCPUs (Intel Xeon).", "HSE06 single point with band energies (6 atoms, 48 k-points, bands at 3 k-points): 14 s on 16 vCPUs (AMD EPYC).", "HSE06 single point, 3 runs (cell with vacuum): from 46 s (30 atoms, 4 k-points) to 70 s (24 atoms, 4 k-points) on 16 vCPUs (Intel Xeon), summing to 3.0 min.", "Together these used 4.4 vCPU-hours.", "These runs were for 3 cuts of its faces together."]}}